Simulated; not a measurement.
{"step": "Al(CH3)2Cl* → Al(CH3)2* + Cl*", "face": "Rh(100)", "about": "Part of a network of reactions for the thermal atomic layer deposition of Rh on itself. The slab was cut from the crystal at rev-vdW-DF2's lattice (a = 3.811 Å), and is 7.6 Å thick, with its lowest 60% of atoms held. In rev-vdW-DF2 its surface energy is 14% above that of the lowest face that was tried, (111). In rev-vdW-DF2's tests of this slab with Cl, CO and an adatom, a finer k-mesh than the energies' moved an energy of adsorption by up to 0.01 eV (0.6%), a wider cell (where the site was the same) by 0.007 eV (0.4%), and more held layers by 0.02 eV (1.1%), where the percentages are of those energies' mean size.", "method": "Plane-wave PAW DFT in our DFT code. rev-vdW-DF2 made the structures and vibrations, from starts that learned potentials proposed, and r²SCAN+rVV10, optB88-vdW and RPBE are single points on those structures. optB88-vdW is close kin to rev-vdW-DF2, so their agreement shows little, and RPBE has no dispersion, so it binds large fragments too weakly. A star marks what is adsorbed. Each fragment is alone in its cell on a clean face, where a film that grows is crowded and rough. Energies are electronic, with no zero-point energy unless they say so. The slab is Rh80, with its lowest 48 atoms held, in a cell of 1.16 nm² by 25 Å, with a dipole correction. Its k-mesh is 2×2 shifted for structures and 3×3 for energies, which are extrapolated from a Gaussian smearing of 0.2 eV. Each energy had a search for lower electronic states. rev-vdW-DF2's also tested for a magnet, and the other methods have spin only where it found one. Wavenumbers are with the slab held still, so by the reduced mass the stretch of a bond to one of its atoms is too low, by up to about half where that atom is much the lighter. Reactants and products are each at their lowest found, and apart, from runs that aren't among those timed here. For a metal complex that any cycle doses, a whole silane, H2, O2, O3 and N2O, that is only among the forms in which it lands from the gas. Free molecules and solids were relaxed in rev-vdW-DF2 too, in cells and meshes of their own, and each method has one cutoff for them and the slab. Atoms count as bonded within 1.22 times the sum of their covalent radii plus 0.1 Å, and hollows of different stacking aren't told apart.", "search": "The learned potential PET-MAD began 18 scans and 40 guesses with the bonds half made, and refined the lowest, which it also tried at 24 other places. Another learned potential climbed from 32 copies of the lowest tops. DFT tried 1 of the lowest paths, and a lower one may exist. Moves between sites and conformers are taken to be faster than the step. One calculator jumped between all these structures, which is the likely cause of any warning on its trajectory's energy.", "known_errors": ["Against 15 barriers of small molecules on Ru, Rh, Ir and NiAl, derived from measurements (three are those of functionals that match molecular beams, one of them RPBE), the mean absolute error was 0.41 eV (46% of the mean size) in rev-vdW-DF2, 0.50 (55%) in r²SCAN+rVV10, 0.35 (39%) in optB88-vdW and 0.16 (18%) in RPBE. On average rev-vdW-DF2 put the 7 from the gas 0.56 eV (77%) too low, the 5 splittings on the surface 0.29 eV (31%) too low and the 3 recombinations 0.28 eV (22%) too high. In rev-vdW-DF2, 29 differences between them of over 0.2 eV (0.87 on average) were 58% off, and 86% had the right sign. So rev-vdW-DF2 missed our pass mark (0.2 eV and 25%, with differences under 50% off and 85% right in sign). RPBE met it. Trends between faces are barely tested. No measured case had a halogen, a precursor or a large ligand, or was on Mo or a silicide.", "In all 26 whole reactions that were checked against tabulated enthalpies (of metal halides, carbonyls and RuO₄), all four methods put the way from the gaseous precursor to the film too far uphill, by a mean 1.6 to 1.9 eV a molecule (47% to 57% of the mean size). Their spread doesn't show this error, and how it's shared among the steps is unknown.", "A random 162 steps were searched again on PET-MAD alone, about three times as hard and from another seed. In rev-vdW-DF2 its top was over 0.1 eV lower (about 14% of a typical barrier) in 24, and that much higher in 11. Only 10 of the lower ones were converged saddles that lead to the products, and those were at most 0.5 eV lower.", "As a test of the program alone, VASP made r²SCAN+rVV10 single points on the same structures for 1099 steps of smaller fragments without spin. Its barriers differed from our DFT code's by a mean 0.004 eV (0.6% of their mean size), and by at most 0.03."], "outcome": "The top is a saddle that was converged on DFT's forces, with a negative curvature along its mode. DFT relaxations from its two sides gave the structures before and after it. Those could stop at 0.05 eV/Å, so either may be a shelf and no true minimum.", "top_above_the_reactants_eV": {"rev-vdW-DF2": 0.21, "r²SCAN+rVV10": 0.23, "optB88-vdW": 0.21, "RPBE": 0.22, "range": "0.02 eV, 9% of their mean size (0.02 eV without RPBE)"}, "top_above_the_free_molecule_eV": {"rev-vdW-DF2": -2.02, "r²SCAN+rVV10": -2.49, "optB88-vdW": -1.94, "RPBE": -0.59, "range": "1.90 eV, 108% of their mean size (0.55 eV without RPBE)", "signs": "agree"}, "reaction_energy_eV": {"rev-vdW-DF2": -0.24, "r²SCAN+rVV10": -0.32, "optB88-vdW": -0.18, "RPBE": -0.12, "range": "0.20 eV, 93% of their mean size (0.14 eV without RPBE)", "signs": "agree"}, "rates": {"about": "By transition-state theory, at kT/h over the highest in free energy of the top and the two sides, with no tunnelling, diffusion or count of equivalent paths. Where two fragments meet, a constant is per site, and is to be multiplied by both coverages. The adsorbate's atoms vibrate harmonically on a rigid slab, with imaginary modes and those under 50 cm⁻¹ raised to that, which understates the entropy of what is loosely bound.", "°C": [200, 300, 400], "forward": {"rev-vdW-DF2_zero_point_change_to_the_top_eV": -0.04, "rev-vdW-DF2_prefactor_over_the_top_at_300_°C_per_s": "4.8e+12", "log10_rate_constant_per_s": {"rev-vdW-DF2": [10.8, 11.1, 11.4], "r²SCAN+rVV10": [10.6, 11.0, 11.3], "optB88-vdW": [10.7, 11.1, 11.4], "RPBE": [10.7, 11.0, 11.3], "range": [0.2, 0.1, 0.1], "range_without_RPBE": [0.2, 0.1, 0.1]}}, "backward": {"rev-vdW-DF2_zero_point_change_to_the_top_eV": -0.01, "rev-vdW-DF2_prefactor_over_the_top_at_300_°C_per_s": "2.6e+12", "log10_rate_constant_per_s": {"rev-vdW-DF2": [7.7, 8.5, 9.1], "r²SCAN+rVV10": [6.7, 7.7, 8.4], "optB88-vdW": [8.3, 9.0, 9.5], "RPBE": [8.9, 9.5, 9.9], "range": [2.2, 1.8, 1.5], "range_without_RPBE": [1.6, 1.3, 1.1]}}, "from_the_gas": {"about": "Of an ideal gas that is trapped at every collision, and then either leaves or takes this step, on 15 sites a nm².", "collisions_per_site_and_s_at_10_Pa": [8400.0, 7600.0, 7000.0], "log10_chance_per_collision": {"rev-vdW-DF2": [0.0, 0.0, 0.0], "r²SCAN+rVV10": [0.0, 0.0, 0.0], "optB88-vdW": [0.0, 0.0, 0.0], "RPBE": [-0.1, -0.5, -1.0], "range": [0.1, 0.5, 1.0], "range_without_RPBE": [0.0, 0.0, 0.0]}}}, "in_rev-vdW-DF2": {"apart": {"Al(CH3)2Cl*": "Al to 4 Rh; C to 1 Rh (×2); Cl to 1 Rh", "Al(CH3)2*": "Al to 4 Rh; C to 1 Rh (×2)", "Cl*": "Cl to 4 Rh"}, "along_the_path": {"before": {"eV_against_the_top_on_the_structures_mesh": -0.04, "parting_Al1–Cl10_Å": 2.35, "bonded": "Al to 4 Rh; C to 1 Rh (×2); Cl to 1 Rh"}, "top": {"eV_against_the_top_on_the_structures_mesh": 0.0, "parting_Al1–Cl10_Å": 2.6, "bonded": "Al to 4 Rh; C to 1 Rh (×2); Cl to 1 Rh"}, "after": {"eV_against_the_top_on_the_structures_mesh": -0.46, "parting_Al1–Cl10_Å": 3.92, "bonded": "Al to 4 Rh; C to 1 Rh (×2); Cl to 4 Rh"}}, "at_the_top": {"bonds_to_the_slab_Å": {"Al1–Rh(s)": [2.48, 2.51, 2.54, 2.73], "C2–Rh(s)": [2.43], "C6–Rh(s)": [2.45], "Cl10–Rh(s)": [2.38]}, "own_bonds_Å": {"Al1–C2": 2.04, "Al1–C6": 2.03, "Al1–Cl10": 2.6}, "bader_charge_e": 0.47, "bader_charges_e": {"Al1": 2.17, "C2": -0.68, "C6": -0.69, "Cl10": -0.56}, "work_function_eV": {"clean": 5.37, "with_it": 4.83}, "d_band_centre_of_the_bonded_atoms_when_clean_eV": -1.69, "largest_move_of_a_slab_atom_Å": 0.17, "wavenumbers_cm-1": "82i 50 65 115 129 156 171 183 192 201 233 246 395 454 573 595 634 650 1154 1162 1325 1333 1360 1367 2756 2757 2942 2944 3024 3026", "structure_Å": "Al1 0.00 0.00 1.73; C2 0.88 1.64 2.55; H3 0.06 2.22 3.00; H4 1.56 2.41 2.10; H5 1.51 1.16 3.31; C6 -1.50 -1.05 2.60; H7 -2.10 -0.31 3.14; H8 -0.93 -1.70 3.29; H9 -2.25 -1.75 2.14; Cl10 2.00 -1.57 2.26; Rh(s) 1.23 -1.31 0.03; Rh(s) 1.23 1.50 0.14; Rh(s) -1.53 -1.27 0.16; Rh(s) -1.51 1.46 -0.01"}}, "doubts": ["Some of these results are doubtful; see the notes after them."], "notes_on_the_results": {"doubts": ["On PET-MAD the molecule broke as it landed in 107 of 112 tries, so it probably also has a faster way to split than this one."]}, "run_times": ["a search for a fragment's poses with the learned potential PET-MAD (90 atoms): 2,273 s on 16 vCPUs (Intel Xeon).", "a search for a step's saddles with the learned potential PET-MAD (90 atoms): 1,731 s on 16 vCPUs (Intel Xeon).", "rev-vdW-DF2 search for a saddle and its ends in our DFT code, with the learned potential PET-MAD choosing the steps (90 atoms): 935 s on 16 vCPUs (Intel Xeon).", "rev-vdW-DF2 relaxation of a slab in our DFT code (80 atoms): 67 s on 16 vCPUs (Intel Xeon).", "rev-vdW-DF2 single point on a slab in our DFT code, with a search for lower electronic states, 3 runs (80 to 90 atoms): 36 to 1,113 s each on 16 vCPUs (AMD EPYC, Intel Xeon).", "r²SCAN+rVV10 single point on a slab in our DFT code, with a search for lower electronic states, 2 runs (80 to 90 atoms): 157 to 360 s each on 16 vCPUs (AMD EPYC).", "optB88-vdW single point on a slab in our DFT code, with a search for lower electronic states, 2 runs (80 to 90 atoms): 69 to 129 s each on 16 vCPUs (AMD EPYC, Intel Xeon).", "RPBE single point on a slab in our DFT code, with a search for lower electronic states, 2 runs (80 to 90 atoms): 68 to 153 s each on 16 vCPUs (AMD EPYC, Intel Xeon).", "searches for saddles and their ends with a learned potential, and not DFT (90 atoms): 27 s on one shared H100.", "rev-vdW-DF2 force constants of an adsorbate by finite differences in our DFT code, 2 runs (90 atoms): 684 to 719 s each on 16 vCPUs (AMD EPYC)."]}